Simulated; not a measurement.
{"formula": "RbTlCeF6", "space_group": "P4_2nm", "property": "refractive index and optical absorption", "method": {"name": "r²SCAN by independent particles, moved to HSE06's gap, without excitons, local fields, phonons or spin–orbit coupling", "program": "dft", "known_error": "In our tests on 54 crystals with direct gaps over 1.2 eV, it missed the refractive index measured below the gap by 3% on average, while Abbe numbers were about a quarter too high, and absorption near the edge was often only half the measured."}, "notes": ["If p, d or f levels of Tl form a band edge, spin–orbit coupling mixes them, which can brighten a weak or forbidden transition, though not one that parity forbids. r²SCAN misplaces the f levels of Ce, so the transitions from or to them are unreliable.", "The onsets share the error of HSE06's gap. In our three tests on gaps that end in an empty f level, HSE06 without spin–orbit coupling lay 0 to 1.1 eV above the measured optical gap.", "In our tests on five halides of Tl or Pb, HSE06's gap with the coupling was 0.4 to 1.0 eV narrower than the measured one.", "Coordinates of k are in the reciprocal axes of the conventional cell.", "The remaining notes are on the crystal's structure and ground state.", "Without spin–orbit coupling, the gap in r²SCAN of a halide of Tl or Pb is typically about 10% too narrow."], "caution": "Some of these results are doubtful; see the notes after them.", "structure": {"cell": {"a": 5.833, "c": 12.234}, "sites": [["Rb", "2a", 0, 0, 0], ["Tl", "2a", 0, 0, 0.328], ["Ce", "2a", 0, 0, 0.6661], ["F", "4c", 0.174, 0.174, 0.534], ["F", "4c", 0.1762, 0.1762, 0.7982], ["F", "4c", 0.236, 0.236, 0.1686]], "relaxed_in": "r²SCAN", "starting_structure": "a calculated one from the Alexandria database"}, "values": {"refractive_index_at_long_wavelengths": 1.54, "electronic_permittivity": 2.38, "refractive_index_at_589_nm": 1.57, "refractive_index_at_589_nm_by_polarisation": {"across c": 1.56, "along c": 1.58}, "birefringence_at_long_wavelengths": 0.021, "birefringence_at_589_nm": 0.022, "abbe_number": 26, "onset_of_direct_absorption_at_1_per_μm_eV": 3.84, "onset_above_band_gap_eV": 0.23, "onset_of_direct_absorption_at_10_per_μm_eV": 3.94, "direct_absorption_at_589_nm_per_μm": 0, "efficiency_of_an_ideal_solar_cell_0.5_μm_thick_by_direct_absorption_percent": 0.3}, "ground_state": {"method": "r²SCAN", "program": "dft", "energy_above_hull_meV_per_atom": 59, "magnetic_order": "none"}, "notes_on_the_results": {"notes": ["Every transition is moved up by 1.36 eV, which makes the least direct gap 3.61 eV, as in HSE06. That is also its band gap.", "The transition across r²SCAN's least direct gap, at a point near k = (0.33, 0.33, 0.5), is forbidden or nearly so: its Kane energy 2|p|²/m is under 0.01 eV. No transition at that point up to 3.0 eV higher has a mean Kane energy of 1 eV.", "The polarisations' onsets lie close together: their spread, from where one reaches 1 per μm to where all do, is 0.01 eV.", "Up to 11 eV, the mean ε₂, smoothed by 0.1 eV, has 6 peaks, of which the lowest in energy and the most prominent are 1.3 at 4.3 eV, 1.7 at 6.6 eV, 3.1 at 7.6 eV and 2.4 at 8.5 eV.", "Spin–orbit coupling, which is left out, narrows the least direct gap by 0.10 eV, and may move the onsets by as much."]}, "run_times": {"this_property": ["HSE06 single point with band energies (18 atoms, 32 k-points, bands at 1 k-point): 83 s on 16 vCPUs (AMD EPYC).", "r²SCAN single point with independent-particle optics (18 atoms, 75 k-points, 178 bands, k·p interpolation between the k-points): 79 s on 4 vCPUs (Intel Xeon).", "r²SCAN single point with independent-particle optics (18 atoms, 75 k-points, 1 k-point for the optics, 55 empty bands): 51 s on 4 vCPUs (Intel Xeon).", "Together these used 31 vCPU-minutes."]}}